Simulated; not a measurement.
{"formula": "Mg4Ni2Ga3", "space_group": "C2/m", "property": "Bader charges", "method": {"name": "r²SCAN, with Bader's analysis of the density", "program": "our DFT code", "known_error": "In our tests on over 100 crystals, our DFT code's and VASP's mean charges of an element differed by 0.01 e in the median, and by about 0.3 e at most, in perchlorates, where our DFT code's match a calculation with all the electrons."}, "notes": ["Sites are numbered by element in the order of the structure's list, and are given only where an element's atoms differ by 0.05 e or more.", "A Bader charge is not an oxidation state: in a salt it's usually smaller, and in an alloy it also counts how the atoms share the space.", "Our own script averages the atoms' charges, and gives any maximum of the density on a bond between two like atoms of a non-metal or metalloid to those atoms.", "Electrons between the atoms, as in an electride, count as an atom's unless the density has a maximum there."], "structure": {"cell": {"a": 13.493, "b": 4.089, "c": 5.456, "beta": 97.7}, "sites": [["Mg", "4i", 0.2204, 0, 0.1908], ["Mg", "4i", 0.4144, 0, 0.6298], ["Ni", "4i", 0.4105, 0, 0.1042], ["Ga", "2a", 0, 0, 0], ["Ga", "4i", 0.1348, 0, 0.6892]], "relaxed_in": "r²SCAN", "starting_structure": "a calculated one from the Alexandria database"}, "values": {"mean_charges_e": {"Mg": 1.51, "Ni": -1.56, "Ga": -0.97}, "charges_of_unlike_sites_e": {"Ga1": -0.31, "Ga2": -1.3}, "mean_basin_volumes_Å3": {"Mg": 6.8, "Ni": 22.9, "Ga": 25.3}}, "ground_state": {"method": "r²SCAN", "program": "our DFT code", "energy_above_hull_meV_per_atom": 48, "magnetic_order": "none"}, "run_times": {"this_property": ["Our DFT code, r²SCAN single point with Bader charges (9 atoms, 576 k-points): 16 s on 16 vCPUs (AMD EPYC)."]}}